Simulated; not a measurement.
{"formula": "BaSrCmNbO6", "space_group": "P-1", "property": "relaxed structure and formation energy", "method": {"name": "r²SCAN", "program": "dft", "known_error": "On compounds of Pa to Cm in our tests, with or without rVV10, it missed over 50 measured formation enthalpies by 0.07 to 0.08 eV per atom and 147 volumes by 2.2% on average."}, "notes": ["DFT took every step of the relaxation. No distortion of lower symmetry was looked for, except any that an order of spins or orbitals brings, so the crystal may be unstable against one.", "The values with spin–orbit coupling rest on a further run, with no atom moved and the spins started along c. All the others leave it out. With Pa to Cm we haven't tested the coupling's effect on the formation energy against measurement, and it can differ much between functionals and between programs.", "The hull is built from a list of measured and predicted phases of these elements, in the same method. Most of those were relaxed by a learned potential and then loosely by DFT, which in a few left the potential's cell as it was.", "In our tests the cohesive energies of 22 transition metals missed by 0.4 eV per atom on average, and a compound carries its elements' errors in proportion.", "In our tests the cohesive energies of Th to Cm missed by up to 1 eV per atom.", "The density takes Cm's mass number as 247.", "A label such as Cm1 counts that element's sites, in the structure's order.", "Nearly all the compounds of Cm from which the hull is built are copies of like elements' compounds, so a missing competing phase is likelier than usual.", "Curium has no stable isotope, so this crystal is radioactive.", "Its gap is called direct or indirect in the zone of the magnetic cell, which is twice as large as the crystal's primitive cell and folds its bands.", "The gap in r²SCAN is typically 20 to 30% too narrow, by our tests.", "With spin–orbit coupling a gap in r²SCAN is usually too narrow, so it needn't be nearer the real one than the gap without.", "r²SCAN can choose the wrong magnetic order, or give one to a crystal that really has none."], "caution": "Some of these results are doubtful; see the notes after them.", "structure": {"cell": {"a": 5.982, "b": 6.002, "c": 8.462, "alpha": 89.6, "beta": 89.62, "gamma": 89.74}, "sites": [["Ba", "2i", 0.0048, 0.5211, 0.2501], ["Sr", "2i", 0.4934, 0.0301, 0.2485], ["Cm", "1a", 0, 0, 0], ["Cm", "1h", 0.5, 0.5, 0.5], ["Nb", "1b", 0, 0, 0.5], ["Nb", "1e", 0.5, 0.5, 0], ["O", "2i", 0.0817, -0.0061, 0.7301], ["O", "2i", 0.2015, 0.261, 0.4681], ["O", "2i", 0.2353, 0.3022, 0.0258], ["O", "2i", 0.2616, 0.8008, 0.4511], ["O", "2i", 0.3097, 0.7702, 0.0467], ["O", "2i", 0.4382, 0.5409, 0.7696]], "relaxed_in": "r²SCAN", "before_relaxation": {"source": "a guess, made by putting other elements into another crystal's structure, with its cell estimated from like compounds, by learned potentials and a fit to DFT's volumes", "space_group": "P-1", "cell": {"a": 5.978, "b": 6.029, "c": 8.474, "alpha": 89.58, "beta": 89.58, "gamma": 89.93}, "sites": [["Ba", "2i", 0.0051, 0.5267, 0.2495], ["Sr", "2i", 0.4907, 0.0348, 0.2476], ["Cm", "1a", 0, 0, 0], ["Cm", "1h", 0.5, 0.5, 0.5], ["Nb", "1b", 0, 0, 0.5], ["Nb", "1e", 0.5, 0.5, 0], ["O", "2i", 0.089, 0.004, 0.7301], ["O", "2i", 0.1983, 0.2636, 0.4616], ["O", "2i", 0.233, 0.3043, 0.0276], ["O", "2i", 0.2638, 0.8034, 0.45], ["O", "2i", 0.3105, 0.7706, 0.0491], ["O", "2i", 0.4327, 0.5437, 0.7699]]}}, "values": {"formation_energy_eV_per_atom": -3.257, "energy_above_hull_meV_per_atom": 13, "cohesive_energy_eV_per_atom": 6.37, "band_gap_eV": 2.63, "gap_is_direct": true, "least_direct_gap_eV": 2.63, "density_g_per_cm3": 7.23, "volume_Å3_per_atom": 15.19, "magnetic_order": "antiferromagnetic", "kind_of_order_is_decided_in_this_method": false, "net_moment_μB_per_formula_unit": 0.0, "formation_energy_with_spin_orbit_eV_per_atom": -3.253, "band_gap_with_spin_orbit_eV": 2.08, "dimensions_of_bonding": 3, "is_polar": false, "nearest_neighbours_Å": {"Nb–O": 1.99, "Cm–O": 2.31, "Sr–O": 2.55, "Ba–O": 2.68}, "neighbours": {"Ba": "9 O at 2.68 to 3.14 Å [1 more O at 3.35 Å]", "Sr": "8 O at 2.55 to 3.12 Å [4 more O at 3.45 to 3.48 Å]", "Cm1 and Cm2": "6 O at 2.31 to 2.34 Å [CmO₆ octahedron, angles 86 to 94°]", "Nb1 and Nb2": "6 O at 1.99 to 2.02 Å [NbO₆ octahedron]", "O1": "1 Nb at 2.01 Å, 1 Cm at 2.33 Å, 1 Sr at 2.55 Å and 2 Ba at 2.96 and 3.14 Å", "O2 and O3": "1 Nb at 1.99 to 2.00 Å, 1 Cm at 2.31 Å, 2 Ba at 2.68 to 2.98 Å and 1 Sr at 2.90 to 2.93 Å", "O4 and O5": "1 Nb at 2.01 to 2.02 Å, 1 Cm at 2.33 to 2.34 Å, 2 Sr (1 at 2.58 to 2.59 and 1 at 3.00 to 3.12 Å) and 1 Ba at 2.86 to 2.91 Å", "O6": "1 Nb at 2.00 Å, 1 Cm at 2.32 Å, 1 Sr at 2.61 Å and 1 Ba at 2.68 Å"}, "shortest_distances_of_other_pairs_Å": {"Sr–Nb": 3.51, "Sr–Cm": 3.55, "Ba–Cm": 3.56, "Ba–Nb": 3.58}, "lowest_mixture_of_other_formulas": [{"formula": "Ba2CmNbO6", "space_group": "C2/m", "share_of_atoms": 0.5, "formation_energy_eV_per_atom": -3.273, "structure_is_by_analogy": true}, {"formula": "Sr2CmNbO6", "space_group": "P2_1/c", "share_of_atoms": 0.5, "formation_energy_eV_per_atom": -3.266, "structure_is_by_analogy": true}], "energy_above_that_mixture_meV_per_atom": 13}, "notes_on_the_results": {"notes": ["The lowest orders that were compared lie within 1 meV per magnetic atom of each other, so in this method the crystal would order only below about 10 K, if at all, unless other pairs of spins couple more strongly.", "Through its 9 O, Ba shares faces with 1 Cm and 1 Nb, edges with 2 Ba, 3 Sr, 3 Cm and 3 Nb, and corners with 2 Ba and 5 Sr. Through its 8 O, Sr shares faces with 1 Cm and 1 Nb, edges with 3 Ba, 2 Sr, 2 Cm and 2 Nb, and corners with 5 Ba, 1 Cm and 1 Nb. Through its 6 O, Cm1 shares faces with 2 Ba, edges with 2 Ba and 4 Sr, and corners with 6 Nb. Through its 6 O, Cm2 shares faces with 2 Sr, edges with 4 Ba, and corners with 2 Sr and 6 Nb. Through its 6 O, Nb1 shares faces with 2 Ba, edges with 2 Ba and 4 Sr, and corners with 6 Cm. Through its 6 O, Nb2 shares faces with 2 Sr, edges with 4 Ba, and corners with 2 Sr and 6 Cm.", "The formation energy is relative to bcc Ba, fcc Sr (ferromagnetic in r²SCAN, unlike the real metal; the moments lower that metal by about 8 meV per Sr atom), antiferromagnetic distorted double hcp Cm, bcc Nb and O₂ molecules.", "Another structure of this formula, one built by analogy with a form of BaSrSmNbO₆, in space group P222, lies 4 meV per atom above the crystal, which counts as a tie, and has nearly the same volume.", "The relaxed crystal is itself among the listed phases, one built by analogy with a form of BaSrNdNbO₆.", "The magnetic order is undecided, since the lowest states are too close to rank with confidence.", "The gap depends on the order: in r²SCAN and on the same k-points, another state, with a net moment of 7.0 μB per formula unit, has a gap that is 0.30 eV narrower.", "Its band edges weren't searched for again with spin–orbit coupling, so its gap with that may be too wide."]}, "run_times": {"relaxation_and_ground_state": ["r²SCAN single point, 18 runs (spin-polarised): from 19 s (20 atoms, 36 k-points, light settings) to 2.4 min (40 atoms, 72 k-points) on 16 vCPUs (Intel Xeon), summing to 16 min.", "r²SCAN relaxation (20 atoms, 36 k-points, spin-polarised, 9 steps): 4.1 min on 16 vCPUs (Intel Xeon).", "r²SCAN single point with band energies, 3 runs (40 atoms, spin-polarised): from 42 s (12 k-points, bands at 11 k-points) to 4.2 min (72 k-points, bands at 88 k-points) on 16 vCPUs (Intel Xeon), summing to 8.2 min.", "r²SCAN+SOC single point with band energies (40 atoms, 12 k-points, bands at 11 k-points): 12 min on 16 vCPUs (Intel Xeon).", "Together these used 11 vCPU-hours."]}}